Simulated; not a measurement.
{"formula": "NiInS2", "space_group": "Cc", "property": "band gap", "method": {"name": "HSE06, without phonons or spin–orbit coupling", "program": "dft", "known_error": "In our tests on 44 magnetic insulators of 3d metals, HSE06 missed the measured gap, mostly an edge of absorption, by 0.7 eV on average, and was usually too wide."}, "notes": ["The least direct gap is taken within one spin.", "HSE06's band edges were sought on its k-mesh, at points where the ground state's bands lie at or near their edges, and where its own levels pointed to a narrower gap. So a place that symmetry doesn't fix is usually taken from those bands, and is only rough.", "HSE06 can open a false gap in a magnetic chalcogenide, pnictide or intermetallic compound of V, Cr, Fe, Co or Ni that is really a metal, or make a real gap far too wide: in one of our tests three times the measured one.", "HSE06 with spin–orbit coupling isn't set up here for magnets.", "Spin–orbit coupling, which is left out, may change this gap.", "Coordinates of k are in the reciprocal axes of the conventional cell.", "The remaining notes are on the crystal's structure and ground state.", "Without a U, r²SCAN can turn an insulating sulfide or selenide with moments into a metal, as r²SCAN did GaV₄S₈ in our tests, though most such metals had no gap in HSE06 either.", "r²SCAN can give a metal moments that are too large, or that the real one lacks, and can choose the wrong order."], "structure": {"cell": {"a": 7.892, "b": 7.665, "c": 6.664, "beta": 125.18}, "sites": [["Ni", "4a", 0, 0.1134, 0], ["In", "4a", 0.0093, 0.3771, 0.5014], ["S", "4a", 0.1221, 0.1101, 0.7673], ["S", "4a", 0.1542, 0.348, 0.2521]], "relaxed_in": "r²SCAN", "starting_structure": "a calculated one from the Alexandria database"}, "values": {"band_gap_eV": 0.15, "gap_type": "between opposite spins", "valence_top_at": "near k = (0, 0.13, 0)", "conduction_bottom_at": "Γ", "least_direct_gap_eV": 0.24, "least_direct_gap_at": "Γ", "band_gap_with_spin_orbit_eV": null}, "ground_state": {"method": "r²SCAN", "program": "dft", "energy_above_hull_meV_per_atom": 84, "band_gap_eV": 0.0, "magnetic_order": "ferromagnetic"}, "notes_on_the_results": {"notes": ["The valence top is in the minority spin, and the conduction bottom in the other.", "At their nearest, the two edges' k-points lie 0.11 Å⁻¹ apart.", "The remaining notes are on the crystal's structure and ground state.", "The crystal's relaxation began in space group I-42d with 8 atoms in the primitive cell, and didn't keep that symmetry."]}, "run_times": {"this_property": ["HSE06 single point with band energies, 3 runs (8 atoms, 100 k-points, spin-polarised): from 77 s (bands at 10 k-points) to 83 s (bands at 5 k-points) on 16 vCPUs (AMD EPYC), summing to 4.0 min.", "PBEsol+U single point, 2 runs (8 atoms, 16 k-points, spin-polarised): 8 s each on 4 vCPUs (AMD EPYC).", "PBEsol+U search for the lowest filling of the orbitals (8 atoms, 16 k-points, spin-polarised, light settings): 27 s on 4 vCPUs (AMD EPYC).", "Together these used 67 vCPU-minutes."]}}